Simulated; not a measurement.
{"formula": "CaPo", "space_group": "Fm-3m", "property": "spin–orbit splittings at the band edges", "method": {"name": "r²SCAN with spin–orbit coupling", "program": "dft", "known_error": "In our tests on 11 semiconductors with no atom heavier than tellurium, r²SCAN's split-off energies were typically 5% under the measured ones (in Carrier and Wei, arXiv:cond-mat/0403409), while its gaps are usually too narrow, and its spin splittings have had only one test against measurement (Sakano et al., arXiv:1205.3005)."}, "notes": ["The bands, and so the gap, were made self-consistent with spin–orbit coupling, with no atom moved.", "The crystal has an inversion, which with time reversal keeps every level twofold, so no band's spins are split.", "The remaining notes are on the crystal's structure and ground state.", "Nearly all the compounds of Po from which the hull is built are copies of like elements' compounds, so a missing competing phase is likelier than usual.", "Without spin–orbit coupling, the gap in r²SCAN+rVV10 of a compound of Pb, Bi or Po can be far wider than the real one, as it is in PbTe and Bi₂Te₃.", "With spin–orbit coupling a gap in r²SCAN+rVV10 is usually too narrow, so it needn't be nearer the real one than the gap without."], "structure": {"cell": {"a": 6.502}, "sites": [["Ca", "4a", 0, 0, 0], ["Po", "4b", 0.5, 0.5, 0.5]], "relaxed_in": "r²SCAN+rVV10", "starting_structure": "a calculated one from the Materials Cloud three-dimensional crystals database, as copied in the data set Massive Atomic Diversity"}, "values": {"r²SCAN_gap_without_the_coupling_eV": 1.76, "r²SCAN_gap_with_the_coupling_eV": 0.97, "valence_top_at": "Γ", "conduction_bottom_at": "X", "valence_split_off_energy_eV": 2.73, "valence_spin_splitting_meV": 0, "valence_spin_splitting_coefficient_α_eV_Å": 0, "conduction_spin_splitting_meV": 0, "conduction_spin_splitting_coefficient_α_eV_Å": 0}, "ground_state": {"method": "r²SCAN+rVV10", "program": "dft", "energy_above_hull_meV_per_atom": 0, "magnetic_order": "none"}, "notes_on_the_results": {"notes": ["Without the coupling, the valence edge at Γ is a threefold level. With it, the edge there is fourfold, counting spins, and a twofold level lies 2.73 eV lower, which is the split-off energy.", "Without the coupling, the conduction edge isn't a threefold level that lies clear of the other bands, so it gets no split-off energy."]}, "run_times": {"this_property": ["r²SCAN single point, 2 runs (2 atoms): 1 s (5×5×5 k-mesh) and 2 s (8×8×8 k-mesh) on 4 vCPUs (Intel Xeon 6975P-C).", "r²SCAN single point with band energies, 3 runs (2 atoms, 5×5×5 k-mesh): from 2 s (bands at 6 k-points) to 3 s (bands at 13 k-points) on 4 vCPUs (Intel Xeon), summing to 8 s.", "r²SCAN+SOC single point with band energies (2 atoms, 5×5×5 k-mesh, with a search for the band edges over many further k-points): 12 s on 4 vCPUs (AMD EPYC).", "Together these used 92 vCPU-seconds."]}}